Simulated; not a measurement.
{"formula": "CuGa", "space_group": "P6/mmm", "property": "electric field gradients and quadrupole couplings", "method": {"name": "r²SCAN", "program": "dft", "known_error": "In our tests on 74 crystals, 83 quadrupole couplings of various elements lay typically 10% from the measured ones, and within 25% four times in five, though small ones can be far off."}, "notes": ["The gradients are for atoms at rest. Vzz is the tensor's principal value of largest size. A coupling is the size of eQVzz/h, for the isotope's tabulated quadrupole moment Q (Stone, IAEA, INDC(NDS)-0833, 2021). A site's number counts its element's sites in the structure's order."], "caution": "Some of these results are doubtful; see the notes after them.", "structure": {"cell": {"a": 5.004, "c": 4.163}, "sites": [["Cu", "3f", 0.5, 0, 0], ["Ga", "1a", 0, 0, 0], ["Ga", "2d", "1/3", "2/3", 0.5]], "relaxed_in": "r²SCAN", "starting_structure": "a calculated one from the Open Quantum Materials Database"}, "values": {"sites": {"Cu": {"Vzz_1e21_V_per_m2": -2.77, "asymmetry": 0.39, "Vzz_axis": "at right angles to c", "isotope": "63Cu", "quadrupole_coupling_size_MHz": 14.7, "highest_NQR_line_MHz": 7.54}, "Ga1": {"Vzz_1e21_V_per_m2": 19.9, "asymmetry": 0.0, "isotope": "69Ga", "quadrupole_coupling_size_MHz": 82.5, "highest_NQR_line_MHz": 41.2}, "Ga2": {"Vzz_1e21_V_per_m2": -7.78, "asymmetry": 0.0, "isotope": "69Ga", "quadrupole_coupling_size_MHz": 32.2, "highest_NQR_line_MHz": 16.1}}}, "ground_state": {"method": "r²SCAN", "program": "dft", "energy_above_hull_meV_per_atom": 25, "magnetic_order": "none"}, "notes_on_the_results": {"notes": ["By Löwdin's projections, Cu's d orbitals hold 9.70 electrons, and dxy + dx²−y² − (dxz + dyz)/2 − dz² is −0.03, with z along the axis of Vzz. These counts move charge from anions to cations, so they compare only between sites with like neighbours, and to about 0.03 electron. A positive imbalance makes Vzz more positive, but uneven p orbitals, which aren't counted, often outweigh it.", "At Ga1 and Ga2, a coarser mesh of k-points may change the gradient by up to a quarter, or by 0.04 × 10²¹ V/m² where it is small.", "The remaining notes are on the crystal's structure and ground state.", "The crystal lies 25 meV per atom above another structure of this formula, one from our own calculations in space group C2/m."]}, "run_times": {"this_property": ["r²SCAN single point with electric field gradients, 2 runs (6 atoms): 14 s (2,535 k-points) and 32 s (5,120 k-points) on 4 vCPUs.", "r²SCAN single point (6 atoms, 1,200 k-points): 18 s on 4 vCPUs (AMD EPYC).", "Together these used 4.3 vCPU-minutes."]}}